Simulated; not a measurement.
{"formula": "FeCu4", "space_group": "R-3m", "property": "orbital make-up of the electronic states", "method": {"name": "r²SCAN, with Löwdin's projections of the states", "program": "our DFT code", "known_error": "In our tests on 61 crystals, our DFT code and VASP agreed within 0.05 eV on a centre and 1 point on a share nine times in ten, but another choice of orbitals often changes a share by 10 to 60% of itself, and typically moves a centre by 0.1 eV, or by 0.3 for an early metal's d and 0.7 for a metal's p."}, "notes": ["Our DFT code projects the states on free atoms' orbitals, made orthogonal by Löwdin's method, and our own script averages over energy, so counts and shares are approximate.", "A shell's centre is the mean energy of the middle 80% of its filled states, over all its element's atoms, and its marks are the means around their 10% and 90% points. Its count includes its share of the bonds, so a formally empty shell has one too.", "Energies are from the Fermi level, and states are counted down to −12 eV. A shell may have gaps between its marks, so its centre is a mean and needn't be a level. Weight in a distant band can pull a mark far out, and the centre too.", "Densities of states are of both spins, and are converged to about 5%, except beside narrow peaks and in dips. Those at the Fermi level are averaged over about 0.1 eV, so beside a steep edge they take in its tail.", "The rest of the states lies in shells that aren't named, such as most elements' outer s, or in no orbital, as between the atoms. Most metals' empty p shells aren't projected on, so their neighbours' counts and shares take in part of that weight.", "The remaining notes are on the crystal's structure and ground state.", "r²SCAN puts the magnetic metals Cr, Fe and Co too low in energy beside many of their compounds, so one that has been made can seem unstable, most of all where that element is among its competing phases.", "r²SCAN can give a metal moments that are too large, or that the real one lacks, and can choose the wrong order."], "caution": "The crystal's structure or ground state is in some doubt; see the notes after the results.", "structure": {"cell": {"a": 2.533, "c": 31.297}, "sites": [["Fe", "3a", 0, 0, 0], ["Cu", "6c", 0, 0, 0.1996], ["Cu", "6c", 0, 0, 0.401]], "relaxed_in": "r²SCAN", "starting_structure": "a calculated one from the Materials Project"}, "values": {"filled_shells": {"Fe 3d": {"electrons_per_atom": 6.7, "centre_eV": -2.82, "lower_mark_eV": -4.9, "upper_mark_eV": -0.7}, "Cu 3d": {"electrons_per_atom": 9.8, "centre_eV": -3.05, "lower_mark_eV": -4.6, "upper_mark_eV": -1.8}}, "states_at_the_fermi_level_per_eV_per_atom": 0.44, "mean_states_per_eV_per_atom_in_ranges_from_the_fermi_level": {"−1.5 to 0 eV": 0.53, "−0.3 to 0 eV": 0.49, "0 to 0.3 eV": 0.41, "0 to 1.5 eV": 0.4}, "shares_at_the_fermi_level_percent": {"Fe 3d": 41, "Cu 3d": 20, "the rest": 39}, "states_at_the_fermi_level_per_eV_per_atom_of_its_element": {"Fe 3d": 0.9, "Cu 3d": 0.11}}, "ground_state": {"method": "r²SCAN", "program": "our DFT code", "energy_above_hull_meV_per_atom": 70, "magnetic_order": "antiferromagnetic", "kind_of_order_is_decided_in_this_method": false}, "notes_on_the_results": {"notes": ["Within 1.5 eV of the Fermi level the density of states, per eV and atom and averaged over about 0.1 eV, is highest (0.84) at the lower end of that range. Within 1.5 eV of the Fermi level it is lowest (0.33) at +1.35 eV.", "The remaining notes are on the crystal's structure and ground state.", "The magnetic order is undecided, since the lowest states are too close to rank with confidence."]}, "run_times": {"this_property": ["Our DFT code, r²SCAN single point with density of states (10 atoms, 16×16×16 k-mesh, 30×30×30 k-mesh for the density of states, spin-polarised): 3.0 min on 16 vCPUs (AMD EPYC)."]}}